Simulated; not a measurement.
{"material": "amorphous Sc₀.₆Ta₀.₄O₁.₉ on GaN", "family": "amorphous insulators on GaN and silicon carbide", "design": {"channel": "GaN", "host": "Sc", "guest": "Ta", "share": 0.4, "nitrogen": 0}, "what": "one periodic stack of amorphous Sc₀.₆Ta₀.₄O₁.₉ and GaN(0001), with two interfaces", "formula": "Ga120Sc23Ta15H18N120O81", "method": "Quenched from the melt with the learned potential PET-MAD, and partly relaxed in r²SCAN with the channel's inner planes held. The barriers use this stack's line-up, HSE06 edges for the channel, and dielectric-dependent PBE0 edges for the vibrating glass. The channel is two mirrored halves, whose backs are capped with hydrogen and face each other across a gap.", "check_against_measurements": {"summary": "Barriers for holes were compared with 18 photoemission values from three groups, mostly of simple oxides on GaN. A change of insulator within one group's values was 0.63 eV off, against 1.03 eV for predicting no change, but among the metal oxides alone it was hardly better than predicting no change. Barriers for electrons failed the same check (1.6 eV off, no better than no change), and oxynitrides, the interface's own dipole and the other properties are unchecked.", "properties": {"barrier for holes": {"bar": "missed, with an error in a change of 0.63 eV, where 0.5 was allowed and predicting no change gives 1.03", "least_change_taken_as_resolved": "0.65 eV"}}, "failed": {"barrier for electrons": "an error in a change of 1.63 eV, against a bar of 0.50 and 1.60 for predicting no change"}}, "known_limit": "Against 12 measured cases on GaN and SiC, ten of this method's conduction edges were within about 0.8 eV, as often high as low. MgO's was about 3 eV too low, and that of an oxide of Al and Ti 1.5 eV too high. So a change in the barrier for electrons between insulators was no better than predicting none.", "caveats": ["By our own rule, a cell is partly crystallised if its cations' strongest Bragg peak is over half a perfect crystal's. Glassy ones have 0.15 to 0.4 of it, and some lie between.", "The hybrid's gaps of these glasses can miss those of real films by about 2 eV either way. Silica's is 9.9 eV against a measured 8.9 (Afanas'ev and Stesmans, 2000), and MgO's barriers on GaN are 2.3 eV for holes and 0.1 for electrons, against a measured 1.2 and 2.8 (Supardan and colleagues, 2019)."], "quench_ps": 14.1, "partly_crystallised": false, "strongest_bragg_peak_of_the_cations": 0.282, "barriers_ev": {"electrons": 1.873, "holes": 0.747}, "r2scan_gap_at_one_k_point_ev": 2.423, "largest_force_left_ev_angstrom": 0.034, "structure_from_learned_potential": {"lattice_angstrom": [[9.567, 5.524, 0.0], [-9.567, 5.524, 0.0], [0.0, 0.0, 46.776]], "sites_fractional": [["Ga", 0.0055, 0.5027, 0.6008], ["Ga", 0.1697, 0.8336, 0.5987], ["Ga", 0.0036, 0.0013, 0.5985], ["Ga", 0.1705, 0.3356, 0.5992], ["Ga", 0.3376, 0.6679, 0.5996], ["Ga", 0.3368, 0.1689, 0.6017], ["Ga", 0.503, 0.5007, 0.5991], ["Ga", 0.6685, 0.8326, 0.5994], ["Ga", 0.5035, 0.0011, 0.5991], ["Ga", 0.6681, 0.3357, 0.5974], ["Ga", 0.8351, 0.6671, 0.5982], ["Ga", 0.8353, 0.1702, 0.6013], ["N", 0.1714, 0.6677, 0.5862], ["N", 0.3357, 0.0022, 0.5869], ["N", 0.1705, 0.1686, 0.5862], ["N", 0.337, 0.5023, 0.5859], ["N", 0.5025, 0.8332, 0.5856], ["N", 0.4994, 0.3336, 0.5855], ["N", 0.6687, 0.6668, 0.5855], ["N", 0.8352, 0.0018, 0.5872], ["N", 0.6679, 0.1674, 0.5856], ["N", 0.8394, 0.5031, 0.5857], ["N", 0.0027, 0.8337, 0.5854], ["N", 0.0041, 0.3357, 0.5864], ["Ga", 0.1671, 0.6663, 0.5444], ["Ga", 0.3339, 0.0009, 0.5447], ["Ga", 0.1678, 0.1673, 0.5445], ["Ga", 0.3338, 0.5004, 0.5442], ["Ga", 0.5001, 0.833, 0.5442], ["Ga", 0.4992, 0.333, 0.5441], ["Ga", 0.6667, 0.6666, 0.544], ["Ga", 0.8334, 0.0006, 0.5448], ["Ga", 0.667, 0.1664, 0.5442], ["Ga", 0.8347, 0.5006, 0.5441], ["Ga", 0.0003, 0.8333, 0.5439], ["Ga", 0.0004, 0.3337, 0.5447], ["N", 0.0, 0.5, 0.5306], ["N", 0.1667, 0.8333, 0.5306], ["N", 0.0, 0.0, 0.5306], ["N", 0.1667, 0.3333, 0.5306], ["N", 0.3333, 0.6667, 0.5306], ["N", 0.3333, 0.1667, 0.5306], ["N", 0.5, 0.5, 0.5306], ["N", 0.6667, 0.8333, 0.5306], ["N", 0.5, 0.0, 0.5306], ["N", 0.6667, 0.3333, 0.5306], ["N", 0.8333, 0.6667, 0.5306], ["N", 0.8333, 0.1667, 0.5306], ["Ga", 0.0, 0.5, 0.4888], ["Ga", 0.1667, 0.8333, 0.4888], ["Ga", 0.0, 0.0, 0.4888], ["Ga", 0.1667, 0.3333, 0.4888], ["Ga", 0.3333, 0.6667, 0.4888], ["Ga", 0.3333, 0.1667, 0.4888], ["Ga", 0.5, 0.5, 0.4888], ["Ga", 0.6667, 0.8333, 0.4888], ["Ga", 0.5, 0.0, 0.4888], ["Ga", 0.6667, 0.3333, 0.4888], ["Ga", 0.8333, 0.6667, 0.4888], ["Ga", 0.8333, 0.1667, 0.4888], ["N", 0.1667, 0.6667, 0.4751], ["N", 0.3333, 1.0, 0.4751], ["N", 0.1667, 0.1667, 0.4751], ["N", 0.3333, 0.5, 0.4751], ["N", 0.5, 0.8333, 0.4751], ["N", 0.5, 0.3333, 0.4751], ["N", 0.6667, 0.6667, 0.4751], ["N", 0.8333, 1.0, 0.4751], ["N", 0.6667, 0.1667, 0.4751], ["N", 0.8333, 0.5, 0.4751], ["N", 0.0, 0.8333, 0.4751], ["N", 1.0, 0.3333, 0.4751], ["Ga", 0.1667, 0.6667, 0.4333], ["Ga", 0.3333, 1.0, 0.4333], ["Ga", 0.1667, 0.1667, 0.4333], ["Ga", 0.3333, 0.5, 0.4333], ["Ga", 0.5, 0.8333, 0.4333], ["Ga", 0.5, 0.3333, 0.4333], ["Ga", 0.6667, 0.6667, 0.4333], ["Ga", 0.8333, 1.0, 0.4333], ["Ga", 0.6667, 0.1667, 0.4333], ["Ga", 0.8333, 0.5, 0.4333], ["Ga", 0.0, 0.8333, 0.4333], ["Ga", 1.0, 0.3333, 0.4333], ["N", 0.0, 0.5, 0.4196], ["N", 0.1667, 0.8333, 0.4196], ["N", 0.0, 0.0, 0.4196], ["N", 0.1667, 0.3333, 0.4196], ["N", 0.3333, 0.6667, 0.4196], ["N", 0.3333, 0.1667, 0.4196], ["N", 0.5, 0.5, 0.4196], ["N", 0.6667, 0.8333, 0.4196], ["N", 0.5, 0.0, 0.4196], ["N", 0.6667, 0.3333, 0.4196], ["N", 0.8333, 0.6667, 0.4196], ["N", 0.8333, 0.1667, 0.4196], ["Ga", 0.0, 0.5, 0.3777], ["Ga", 0.1667, 0.8333, 0.3777], ["Ga", 0.0, 0.0, 0.3777], ["Ga", 0.1667, 0.3333, 0.3777], ["Ga", 0.3333, 0.6667, 0.3777], ["Ga", 0.3333, 0.1667, 0.3777], ["Ga", 0.5, 0.5, 0.3777], ["Ga", 0.6667, 0.8333, 0.3777], ["Ga", 0.5, 0.0, 0.3777], ["Ga", 0.6667, 0.3333, 0.3777], ["Ga", 0.8333, 0.6667, 0.3777], ["Ga", 0.8333, 0.1667, 0.3777], ["N", 0.1667, 0.6667, 0.3641], ["N", 0.3333, 1.0, 0.3641], ["N", 0.1667, 0.1667, 0.3641], ["N", 0.3333, 0.5, 0.3641], ["N", 0.5, 0.8333, 0.3641], ["N", 0.5, 0.3333, 0.3641], ["N", 0.6667, 0.6667, 0.3641], ["N", 0.8333, 1.0, 0.3641], ["N", 0.6667, 0.1667, 0.3641], ["N", 0.8333, 0.5, 0.3641], ["N", 0.0, 0.8333, 0.3641], ["N", 1.0, 0.3333, 0.3641], ["H", 0.3333, 1.0, 0.3422], ["H", 0.1667, 0.1667, 0.3422], ["H", 0.3333, 0.5, 0.3422], ["H", 0.5, 0.8333, 0.3422], ["H", 0.6667, 0.6667, 0.3422], ["H", 0.6667, 0.1667, 0.3422], ["H", 0.8333, 0.5, 0.3422], ["H", 0.0, 0.8333, 0.3422], ["H", 1.0, 0.3333, 0.3422], ["Ga", 0.9942, 0.4999, 0.0002], ["Ga", 0.166, 0.8411, 0.998], ["Ga", 0.9956, 0.9998, 0.9999], ["Ga", 0.1595, 0.3312, 0.0012], ["Ga", 0.3289, 0.6744, 0.9982], ["Ga", 0.3359, 0.171, 0.9994], ["Ga", 0.4987, 0.5028, 0.0072], ["Ga", 0.6648, 0.838, 0.9996], ["Ga", 0.4969, 0.0041, 0.9981], ["Ga", 0.6684, 0.335, 0.0015], ["Ga", 0.8289, 0.664, 0.0019], ["Ga", 0.8302, 0.1672, 0.9988], ["N", 0.1613, 0.6698, 0.0126], ["N", 0.3329, 0.0038, 0.0136], ["N", 0.1663, 0.1673, 0.0132], ["N", 0.3297, 0.5042, 0.0119], ["N", 0.4967, 0.8364, 0.0128], ["N", 0.5001, 0.3365, 0.0145], ["N", 0.6638, 0.6709, 0.0147], ["N", 0.8321, 0.003, 0.0139], ["N", 0.6637, 0.1656, 0.0136], ["N", 0.8312, 0.5006, 0.0153], ["N", 0.9973, 0.8329, 0.0135], ["N", 0.995, 0.3341, 0.0145], ["Ga", 0.1655, 0.6675, 0.0547], ["Ga", 0.3336, 0.9999, 0.0551], ["Ga", 0.1666, 0.1661, 0.0552], ["Ga", 0.331, 0.501, 0.0558], ["Ga", 0.4997, 0.8343, 0.0548], ["Ga", 0.4999, 0.3318, 0.0565], ["Ga", 0.6682, 0.6692, 0.0566], ["Ga", 0.8337, 0.0011, 0.0553], ["Ga", 0.6664, 0.1655, 0.0552], ["Ga", 0.8336, 0.4999, 0.0562], ["Ga", 0.0009, 0.8338, 0.0552], ["Ga", 0.9981, 0.333, 0.0556], ["N", 0.0, 0.5, 0.0692], ["N", 0.1667, 0.8333, 0.0692], ["N", 0.0, 0.0, 0.0692], ["N", 0.1667, 0.3333, 0.0692], ["N", 0.3333, 0.6667, 0.0692], ["N", 0.3333, 0.1667, 0.0692], ["N", 0.5, 0.5, 0.0692], ["N", 0.6667, 0.8333, 0.0692], ["N", 0.5, 0.0, 0.0692], ["N", 0.6667, 0.3333, 0.0692], ["N", 0.8333, 0.6667, 0.0692], ["N", 0.8333, 0.1667, 0.0692], ["Ga", 0.0, 0.5, 0.111], ["Ga", 0.1667, 0.8333, 0.111], ["Ga", 0.0, 0.0, 0.111], ["Ga", 0.1667, 0.3333, 0.111], ["Ga", 0.3333, 0.6667, 0.111], ["Ga", 0.3333, 0.1667, 0.111], ["Ga", 0.5, 0.5, 0.111], ["Ga", 0.6667, 0.8333, 0.111], ["Ga", 0.5, 0.0, 0.111], ["Ga", 0.6667, 0.3333, 0.111], ["Ga", 0.8333, 0.6667, 0.111], ["Ga", 0.8333, 0.1667, 0.111], ["N", 0.1667, 0.6667, 0.1247], ["N", 0.3333, 1.0, 0.1247], ["N", 0.1667, 0.1667, 0.1247], ["N", 0.3333, 0.5, 0.1247], ["N", 0.5, 0.8333, 0.1247], ["N", 0.5, 0.3333, 0.1247], ["N", 0.6667, 0.6667, 0.1247], ["N", 0.8333, 1.0, 0.1247], ["N", 0.6667, 0.1667, 0.1247], ["N", 0.8333, 0.5, 0.1247], ["N", 0.0, 0.8333, 0.1247], ["N", 1.0, 0.3333, 0.1247], ["Ga", 0.1667, 0.6667, 0.1666], ["Ga", 0.3333, 1.0, 0.1666], ["Ga", 0.1667, 0.1667, 0.1666], ["Ga", 0.3333, 0.5, 0.1666], ["Ga", 0.5, 0.8333, 0.1666], ["Ga", 0.5, 0.3333, 0.1666], ["Ga", 0.6667, 0.6667, 0.1666], ["Ga", 0.8333, 1.0, 0.1666], ["Ga", 0.6667, 0.1667, 0.1666], ["Ga", 0.8333, 0.5, 0.1666], ["Ga", 0.0, 0.8333, 0.1666], ["Ga", 1.0, 0.3333, 0.1666], ["N", 0.0, 0.5, 0.1803], ["N", 0.1667, 0.8333, 0.1803], ["N", 0.0, 0.0, 0.1803], ["N", 0.1667, 0.3333, 0.1803], ["N", 0.3333, 0.6667, 0.1803], ["N", 0.3333, 0.1667, 0.1803], ["N", 0.5, 0.5, 0.1803], ["N", 0.6667, 0.8333, 0.1803], ["N", 0.5, 0.0, 0.1803], ["N", 0.6667, 0.3333, 0.1803], ["N", 0.8333, 0.6667, 0.1803], ["N", 0.8333, 0.1667, 0.1803], ["Ga", 0.0, 0.5, 0.2221], ["Ga", 0.1667, 0.8333, 0.2221], ["Ga", 0.0, 0.0, 0.2221], ["Ga", 0.1667, 0.3333, 0.2221], ["Ga", 0.3333, 0.6667, 0.2221], ["Ga", 0.3333, 0.1667, 0.2221], ["Ga", 0.5, 0.5, 0.2221], ["Ga", 0.6667, 0.8333, 0.2221], ["Ga", 0.5, 0.0, 0.2221], ["Ga", 0.6667, 0.3333, 0.2221], ["Ga", 0.8333, 0.6667, 0.2221], ["Ga", 0.8333, 0.1667, 0.2221], ["N", 0.1667, 0.6667, 0.2358], ["N", 0.3333, 1.0, 0.2358], ["N", 0.1667, 0.1667, 0.2358], ["N", 0.3333, 0.5, 0.2358], ["N", 0.5, 0.8333, 0.2358], ["N", 0.5, 0.3333, 0.2358], ["N", 0.6667, 0.6667, 0.2358], ["N", 0.8333, 1.0, 0.2358], ["N", 0.6667, 0.1667, 0.2358], ["N", 0.8333, 0.5, 0.2358], ["N", 0.0, 0.8333, 0.2358], ["N", 1.0, 0.3333, 0.2358], ["H", 0.3333, 1.0, 0.2576], ["H", 0.1667, 0.1667, 0.2576], ["H", 0.3333, 0.5, 0.2576], ["H", 0.5, 0.8333, 0.2576], ["H", 0.6667, 0.6667, 0.2576], ["H", 0.6667, 0.1667, 0.2576], ["H", 0.8333, 0.5, 0.2576], ["H", 0.0, 0.8333, 0.2576], ["H", 1.0, 0.3333, 0.2576], ["O", 0.1495, 0.8106, 0.6387], ["Ta", 0.516, 0.8484, 0.663], ["O", 0.3263, 0.0455, 0.9087], ["O", 0.1928, 0.8374, 0.798], ["O", 0.2406, 0.2249, 0.905], ["O", 0.538, 0.5083, 0.8407], ["O", 0.6021, 0.0653, 0.8003], ["O", 0.0009, 0.6209, 0.7495], ["O", 0.8452, 0.1608, 0.7283], ["O", 0.6726, 0.3598, 0.636], ["O", 0.2586, 0.5142, 0.8627], ["O", 0.0316, 0.9482, 0.9049], ["O", 0.18, 0.1979, 0.7949], ["Sc", 0.6564, 0.9901, 0.9324], ["O", 0.162, 0.7322, 0.9082], ["Ta", 0.7772, 0.2869, 0.8769], ["O", 0.3462, 0.3428, 0.6842], ["O", 0.0242, 0.1571, 0.6912], ["Sc", 0.9989, 0.7881, 0.7252], ["O", 0.1973, 0.4991, 0.6866], ["O", 0.1219, 0.3235, 0.9629], ["Ta", 0.9936, 0.3355, 0.9395], ["O", 0.6894, 0.1244, 0.8541], ["O", 0.6784, 0.8469, 0.961], ["Sc", 0.1716, 0.1574, 0.6653], ["Ta", 0.3147, 0.8373, 0.9338], ["Sc", 0.8262, 0.346, 0.6575], ["O", 0.1372, 0.9261, 0.8561], ["O", 0.8336, 0.697, 0.6382], ["O", 0.6243, 0.3953, 0.9145], ["O", 0.1254, 0.9758, 0.687], ["Sc", 0.0113, 0.7658, 0.887], ["Sc", 0.029, 0.7697, 0.8255], ["O", 0.3691, 0.8053, 0.689], ["Sc", 0.8525, 0.9931, 0.712], ["O", 0.7202, 0.347, 0.7489], ["O", 0.9626, 0.9535, 0.7435], ["Ta", 0.8014, 0.8336, 0.7711], ["O", 0.8437, 0.708, 0.8515], ["Sc", 0.5231, 0.3203, 0.6643], ["O", 0.9582, 0.4739, 0.961], ["Ta", 0.6688, 0.984, 0.8262], ["O", 0.6517, 0.9491, 0.6913], ["Sc", 0.5175, 0.1997, 0.9336], ["O", 0.7131, 0.6713, 0.7946], ["O", 0.8971, 0.3729, 0.6987], ["Ta", 0.2434, 0.0993, 0.8754], ["Sc", 0.1792, 0.0598, 0.9388], ["O", 0.3561, 0.1906, 0.9604], ["Ta", 0.1512, 0.3745, 0.7873], ["O", 0.0513, 0.6579, 0.8566], ["Sc", 0.5703, 0.1926, 0.7779], ["O", 0.1454, 0.4574, 0.9149], ["O", 0.5245, 0.8056, 0.8326], ["Ta", 0.7234, 0.2337, 0.7195], ["O", 0.6685, 0.3402, 0.9626], ["O", 0.3399, 0.6618, 0.6405], ["O", 0.4689, 0.8728, 0.9125], ["O", 0.1947, 0.8902, 0.959], ["Sc", 0.1645, 0.6559, 0.6672], ["O", 0.7284, 0.4056, 0.8565], ["O", 0.8305, 0.9976, 0.8475], ["O", 0.3485, 0.1823, 0.6411], ["Ta", 0.0173, 0.8373, 0.661], ["Sc", 0.4001, 0.3083, 0.8109], ["O", 0.986, 0.2586, 0.8059], ["Sc", 0.4194, 0.5965, 0.8368], ["O", 0.0105, 0.5122, 0.6405], ["O", 0.3126, 0.71, 0.9601], ["O", 0.2064, 0.3473, 0.6387], ["O", 0.3388, 0.4604, 0.8039], ["O", 0.963, 0.3487, 0.8662], ["Sc", 0.5152, 0.879, 0.7288], ["O", 0.987, 0.9081, 0.7982], ["O", 0.994, 0.9808, 0.9608], ["Ta", 0.3366, 0.4862, 0.6652], ["O", 0.509, 0.6571, 0.6818], ["Sc", 0.1112, 0.5562, 0.8806], ["O", 0.646, 0.8049, 0.639], ["O", 0.7561, 0.907, 0.9101], ["O", 0.1784, 0.884, 0.7455], ["O", 0.4946, 0.0149, 0.9579], ["Ta", 0.1786, 0.7154, 0.7681], ["Sc", 0.9915, 0.0855, 0.8183], ["O", 0.7949, 0.6381, 0.9635], ["O", 0.0254, 0.7028, 0.6869], ["O", 0.1555, 0.5533, 0.7887], ["Sc", 0.9138, 0.0245, 0.886], ["O", 0.8849, 0.5837, 0.8068], ["Sc", 0.8294, 0.8227, 0.9388], ["O", 0.659, 0.5117, 0.684], ["Ta", 0.7875, 0.4951, 0.9347], ["O", 0.8348, 0.1982, 0.639], ["O", 0.6152, 0.3865, 0.7987], ["O", 0.5655, 0.0764, 0.7386], ["Ta", 0.7213, 0.5429, 0.8322], ["O", 0.8405, 0.8145, 0.6864], ["O", 0.345, 0.7579, 0.7505], ["O", 0.3797, 0.1518, 0.7829], ["Sc", 0.153, 0.3249, 0.8853], ["O", 0.809, 0.6906, 0.7446], ["O", 0.8477, 0.6666, 0.9132], ["Ta", 0.6806, 0.6662, 0.6662], ["O", 0.0332, 0.9965, 0.6376], ["O", 0.1012, 0.1515, 0.8586], ["Sc", 0.1774, 0.0112, 0.7759], ["O", 0.5096, 0.5078, 0.6394], ["O", 0.7853, 0.9697, 0.7955], ["Sc", 0.7905, 0.5377, 0.7693], ["O", 0.6701, 0.1728, 0.9097], ["O", 0.6829, 0.8574, 0.7434], ["O", 0.8269, 0.1702, 0.9589], ["O", 0.3737, 0.2073, 0.8486], ["O", 0.8927, 0.4345, 0.9099], ["O", 0.1383, 0.354, 0.7483], ["Sc", 0.0418, 0.3209, 0.7112], ["O", 0.9623, 0.1981, 0.9092], ["O", 0.5069, 0.972, 0.6379], ["O", 0.6287, 0.2351, 0.686]]}, "structure_after_r2scan": {"lattice_angstrom": [[9.567, 5.524, 0.0], [-9.567, 5.524, 0.0], [0.0, 0.0, 46.776]], "sites_fractional": [["Ga", 0.0047, 0.4993, 0.6009], ["Ga", 0.1691, 0.8303, 0.5988], ["Ga", 0.0038, 0.9982, 0.5987], ["Ga", 0.1702, 0.3324, 0.5994], ["Ga", 0.3371, 0.6645, 0.5997], ["Ga", 0.337, 0.166, 0.6017], ["Ga", 0.5026, 0.4981, 0.599], ["Ga", 0.6677, 0.8298, 0.5996], ["Ga", 0.5034, 0.9982, 0.5995], ["Ga", 0.6679, 0.3326, 0.598], ["Ga", 0.8347, 0.6645, 0.598], ["Ga", 0.8351, 0.1671, 0.6014], ["N", 0.1708, 0.6646, 0.5862], ["N", 0.3355, 0.999, 0.587], ["N", 0.1705, 0.1658, 0.5863], ["N", 0.3366, 0.4993, 0.5859], ["N", 0.502, 0.8306, 0.5857], ["N", 0.4999, 0.3314, 0.5857], ["N", 0.6683, 0.6646, 0.5854], ["N", 0.8352, 0.9987, 0.5873], ["N", 0.6676, 0.1646, 0.5858], ["N", 0.8386, 0.4999, 0.5859], ["N", 0.0026, 0.831, 0.5853], ["N", 0.004, 0.3329, 0.5865], ["Ga", 0.167, 0.6659, 0.5445], ["Ga", 0.3339, 0.0005, 0.5448], ["Ga", 0.1679, 0.167, 0.5446], ["Ga", 0.3337, 0.5001, 0.5443], ["Ga", 0.5, 0.8329, 0.5443], ["Ga", 0.4994, 0.3328, 0.5443], ["Ga", 0.6666, 0.6664, 0.544], ["Ga", 0.8334, 0.0003, 0.5449], ["Ga", 0.6669, 0.1661, 0.5444], ["Ga", 0.8346, 0.5001, 0.5443], ["Ga", 0.0004, 0.8331, 0.5439], ["Ga", 0.0004, 0.3333, 0.5448], ["N", 0.0, 0.5, 0.5306], ["N", 0.1667, 0.8333, 0.5306], ["N", 0.0, 0.0, 0.5306], ["N", 0.1667, 0.3333, 0.5306], ["N", 0.3333, 0.6667, 0.5306], ["N", 0.3333, 0.1667, 0.5306], ["N", 0.5, 0.5, 0.5306], ["N", 0.6667, 0.8333, 0.5306], ["N", 0.5, 0.0, 0.5306], ["N", 0.6667, 0.3333, 0.5306], ["N", 0.8333, 0.6667, 0.5306], ["N", 0.8333, 0.1667, 0.5306], ["Ga", 0.0, 0.5, 0.4888], ["Ga", 0.1667, 0.8333, 0.4888], ["Ga", 0.0, 0.0, 0.4888], ["Ga", 0.1667, 0.3333, 0.4888], ["Ga", 0.3333, 0.6667, 0.4888], ["Ga", 0.3333, 0.1667, 0.4888], ["Ga", 0.5, 0.5, 0.4888], ["Ga", 0.6667, 0.8333, 0.4888], ["Ga", 0.5, 0.0, 0.4888], ["Ga", 0.6667, 0.3333, 0.4888], ["Ga", 0.8333, 0.6667, 0.4888], ["Ga", 0.8333, 0.1667, 0.4888], ["N", 0.1667, 0.6667, 0.4751], ["N", 0.3333, 1.0, 0.4751], ["N", 0.1667, 0.1667, 0.4751], ["N", 0.3333, 0.5, 0.4751], ["N", 0.5, 0.8333, 0.4751], ["N", 0.5, 0.3333, 0.4751], ["N", 0.6667, 0.6667, 0.4751], ["N", 0.8333, 1.0, 0.4751], ["N", 0.6667, 0.1667, 0.4751], ["N", 0.8333, 0.5, 0.4751], ["N", 0.0, 0.8333, 0.4751], ["N", 1.0, 0.3333, 0.4751], ["Ga", 0.1667, 0.6667, 0.4333], ["Ga", 0.3333, 1.0, 0.4333], ["Ga", 0.1667, 0.1667, 0.4333], ["Ga", 0.3333, 0.5, 0.4333], ["Ga", 0.5, 0.8333, 0.4333], ["Ga", 0.5, 0.3333, 0.4333], ["Ga", 0.6667, 0.6667, 0.4333], ["Ga", 0.8333, 1.0, 0.4333], ["Ga", 0.6667, 0.1667, 0.4333], ["Ga", 0.8333, 0.5, 0.4333], ["Ga", 0.0, 0.8333, 0.4333], ["Ga", 1.0, 0.3333, 0.4333], ["N", 0.0, 0.5, 0.4196], ["N", 0.1667, 0.8333, 0.4196], ["N", 0.0, 0.0, 0.4196], ["N", 0.1667, 0.3333, 0.4196], ["N", 0.3333, 0.6667, 0.4196], ["N", 0.3333, 0.1667, 0.4196], ["N", 0.5, 0.5, 0.4196], ["N", 0.6667, 0.8333, 0.4196], ["N", 0.5, 0.0, 0.4196], ["N", 0.6667, 0.3333, 0.4196], ["N", 0.8333, 0.6667, 0.4196], ["N", 0.8333, 0.1667, 0.4196], ["Ga", 0.0, 0.5, 0.3777], ["Ga", 0.1667, 0.8333, 0.3777], ["Ga", 0.0, 0.0, 0.3777], ["Ga", 0.1667, 0.3333, 0.3777], ["Ga", 0.3333, 0.6667, 0.3777], ["Ga", 0.3333, 0.1667, 0.3777], ["Ga", 0.5, 0.5, 0.3777], ["Ga", 0.6667, 0.8333, 0.3777], ["Ga", 0.5, 0.0, 0.3777], ["Ga", 0.6667, 0.3333, 0.3777], ["Ga", 0.8333, 0.6667, 0.3777], ["Ga", 0.8333, 0.1667, 0.3777], ["N", 0.1667, 0.6667, 0.3641], ["N", 0.3333, 1.0, 0.3641], ["N", 0.1667, 0.1667, 0.3641], ["N", 0.3333, 0.5, 0.3641], ["N", 0.5, 0.8333, 0.3641], ["N", 0.5, 0.3333, 0.3641], ["N", 0.6667, 0.6667, 0.3641], ["N", 0.8333, 1.0, 0.3641], ["N", 0.6667, 0.1667, 0.3641], ["N", 0.8333, 0.5, 0.3641], ["N", 0.0, 0.8333, 0.3641], ["N", 1.0, 0.3333, 0.3641], ["H", 0.3333, 1.0, 0.3422], ["H", 0.1667, 0.1667, 0.3422], ["H", 0.3333, 0.5, 0.3422], ["H", 0.5, 0.8333, 0.3422], ["H", 0.6667, 0.6667, 0.3422], ["H", 0.6667, 0.1667, 0.3422], ["H", 0.8333, 0.5, 0.3422], ["H", 0.0, 0.8333, 0.3422], ["H", 1.0, 0.3333, 0.3422], ["Ga", 0.9957, 0.5001, 0.0008], ["Ga", 0.1661, 0.84, 0.9983], ["Ga", 0.9953, 0.9984, 0.9996], ["Ga", 0.1596, 0.3302, 0.0008], ["Ga", 0.3293, 0.6732, 0.9988], ["Ga", 0.3359, 0.1697, 0.999], ["Ga", 0.4996, 0.5027, 0.0065], ["Ga", 0.6656, 0.8376, 0.9994], ["Ga", 0.4971, 0.0031, 0.9981], ["Ga", 0.6682, 0.3336, 0.0013], ["Ga", 0.8281, 0.6627, 0.0016], ["Ga", 0.831, 0.1671, 0.9987], ["N", 0.1622, 0.6699, 0.0131], ["N", 0.3334, 0.0032, 0.0137], ["N", 0.1664, 0.1663, 0.013], ["N", 0.33, 0.503, 0.0121], ["N", 0.4976, 0.8361, 0.0129], ["N", 0.5002, 0.336, 0.0142], ["N", 0.6642, 0.6706, 0.0147], ["N", 0.8329, 0.0029, 0.0138], ["N", 0.6641, 0.1648, 0.0136], ["N", 0.831, 0.4996, 0.0152], ["N", 0.9967, 0.8315, 0.0134], ["N", 0.9958, 0.3337, 0.0146], ["Ga", 0.1656, 0.6676, 0.0549], ["Ga", 0.3337, 0.0, 0.055], ["Ga", 0.1666, 0.1659, 0.0549], ["Ga", 0.3311, 0.5008, 0.0556], ["Ga", 0.5, 0.8345, 0.0547], ["Ga", 0.4999, 0.3318, 0.0562], ["Ga", 0.6681, 0.6691, 0.0564], ["Ga", 0.8338, 0.0011, 0.0551], ["Ga", 0.6664, 0.1653, 0.0551], ["Ga", 0.8335, 0.4999, 0.0561], ["Ga", 0.0006, 0.8335, 0.0551], ["Ga", 0.9982, 0.3328, 0.0556], ["N", 0.0, 0.5, 0.0692], ["N", 0.1667, 0.8333, 0.0692], ["N", 0.0, 0.0, 0.0692], ["N", 0.1667, 0.3333, 0.0692], ["N", 0.3333, 0.6667, 0.0692], ["N", 0.3333, 0.1667, 0.0692], ["N", 0.5, 0.5, 0.0692], ["N", 0.6667, 0.8333, 0.0692], ["N", 0.5, 0.0, 0.0692], ["N", 0.6667, 0.3333, 0.0692], ["N", 0.8333, 0.6667, 0.0692], ["N", 0.8333, 0.1667, 0.0692], ["Ga", 0.0, 0.5, 0.111], ["Ga", 0.1667, 0.8333, 0.111], ["Ga", 0.0, 0.0, 0.111], ["Ga", 0.1667, 0.3333, 0.111], ["Ga", 0.3333, 0.6667, 0.111], ["Ga", 0.3333, 0.1667, 0.111], ["Ga", 0.5, 0.5, 0.111], ["Ga", 0.6667, 0.8333, 0.111], ["Ga", 0.5, 0.0, 0.111], ["Ga", 0.6667, 0.3333, 0.111], ["Ga", 0.8333, 0.6667, 0.111], ["Ga", 0.8333, 0.1667, 0.111], ["N", 0.1667, 0.6667, 0.1247], ["N", 0.3333, 1.0, 0.1247], ["N", 0.1667, 0.1667, 0.1247], ["N", 0.3333, 0.5, 0.1247], ["N", 0.5, 0.8333, 0.1247], ["N", 0.5, 0.3333, 0.1247], ["N", 0.6667, 0.6667, 0.1247], ["N", 0.8333, 1.0, 0.1247], ["N", 0.6667, 0.1667, 0.1247], ["N", 0.8333, 0.5, 0.1247], ["N", 0.0, 0.8333, 0.1247], ["N", 1.0, 0.3333, 0.1247], ["Ga", 0.1667, 0.6667, 0.1666], ["Ga", 0.3333, 1.0, 0.1666], ["Ga", 0.1667, 0.1667, 0.1666], ["Ga", 0.3333, 0.5, 0.1666], ["Ga", 0.5, 0.8333, 0.1666], ["Ga", 0.5, 0.3333, 0.1666], ["Ga", 0.6667, 0.6667, 0.1666], ["Ga", 0.8333, 1.0, 0.1666], ["Ga", 0.6667, 0.1667, 0.1666], ["Ga", 0.8333, 0.5, 0.1666], ["Ga", 0.0, 0.8333, 0.1666], ["Ga", 1.0, 0.3333, 0.1666], ["N", 0.0, 0.5, 0.1803], ["N", 0.1667, 0.8333, 0.1803], ["N", 0.0, 0.0, 0.1803], ["N", 0.1667, 0.3333, 0.1803], ["N", 0.3333, 0.6667, 0.1803], ["N", 0.3333, 0.1667, 0.1803], ["N", 0.5, 0.5, 0.1803], ["N", 0.6667, 0.8333, 0.1803], ["N", 0.5, 0.0, 0.1803], ["N", 0.6667, 0.3333, 0.1803], ["N", 0.8333, 0.6667, 0.1803], ["N", 0.8333, 0.1667, 0.1803], ["Ga", 0.0, 0.5, 0.2221], ["Ga", 0.1667, 0.8333, 0.2221], ["Ga", 0.0, 0.0, 0.2221], ["Ga", 0.1667, 0.3333, 0.2221], ["Ga", 0.3333, 0.6667, 0.2221], ["Ga", 0.3333, 0.1667, 0.2221], ["Ga", 0.5, 0.5, 0.2221], ["Ga", 0.6667, 0.8333, 0.2221], ["Ga", 0.5, 0.0, 0.2221], ["Ga", 0.6667, 0.3333, 0.2221], ["Ga", 0.8333, 0.6667, 0.2221], ["Ga", 0.8333, 0.1667, 0.2221], ["N", 0.1667, 0.6667, 0.2358], ["N", 0.3333, 1.0, 0.2358], ["N", 0.1667, 0.1667, 0.2358], ["N", 0.3333, 0.5, 0.2358], ["N", 0.5, 0.8333, 0.2358], ["N", 0.5, 0.3333, 0.2358], ["N", 0.6667, 0.6667, 0.2358], ["N", 0.8333, 1.0, 0.2358], ["N", 0.6667, 0.1667, 0.2358], ["N", 0.8333, 0.5, 0.2358], ["N", 0.0, 0.8333, 0.2358], ["N", 1.0, 0.3333, 0.2358], ["H", 0.3333, 1.0, 0.2576], ["H", 0.1667, 0.1667, 0.2576], ["H", 0.3333, 0.5, 0.2576], ["H", 0.5, 0.8333, 0.2576], ["H", 0.6667, 0.6667, 0.2576], ["H", 0.6667, 0.1667, 0.2576], ["H", 0.8333, 0.5, 0.2576], ["H", 0.0, 0.8333, 0.2576], ["H", 1.0, 0.3333, 0.2576], ["O", 0.1466, 0.8018, 0.6384], ["Ta", 0.5139, 0.8423, 0.6632], ["O", 0.3199, 0.0349, 0.9088], ["O", 0.2003, 0.813, 0.7989], ["O", 0.2292, 0.2124, 0.9059], ["O", 0.5523, 0.4775, 0.8406], ["O", 0.6322, 0.0671, 0.8083], ["O", 0.0113, 0.6035, 0.75], ["O", 0.8507, 0.1475, 0.7287], ["O", 0.672, 0.3493, 0.6368], ["O", 0.2898, 0.5101, 0.864], ["O", 0.0277, 0.9419, 0.904], ["O", 0.197, 0.1764, 0.7948], ["Sc", 0.6556, 0.984, 0.932], ["O", 0.1636, 0.7265, 0.9092], ["Ta", 0.8108, 0.2663, 0.8799], ["O", 0.3468, 0.336, 0.6843], ["O", 0.0272, 0.1492, 0.6909], ["Sc", 0.0132, 0.7773, 0.7254], ["O", 0.1957, 0.489, 0.6866], ["O", 0.1213, 0.3205, 0.9628], ["Ta", 0.9933, 0.3387, 0.9399], ["O", 0.7562, 0.0946, 0.8603], ["O", 0.6809, 0.8453, 0.961], ["Sc", 0.173, 0.1491, 0.6654], ["Ta", 0.3143, 0.8327, 0.9347], ["Sc", 0.8275, 0.3379, 0.6581], ["O", 0.1242, 0.9196, 0.8544], ["O", 0.8314, 0.6878, 0.6378], ["O", 0.6179, 0.3934, 0.9151], ["O", 0.1255, 0.9657, 0.6869], ["Sc", 0.013, 0.7574, 0.8863], ["Sc", 0.0288, 0.7498, 0.8249], ["O", 0.3645, 0.7939, 0.6884], ["Sc", 0.8574, 0.9813, 0.7114], ["O", 0.7266, 0.3289, 0.7497], ["O", 0.9653, 0.9349, 0.741], ["Ta", 0.8109, 0.8147, 0.7693], ["O", 0.8482, 0.6676, 0.8528], ["Sc", 0.5227, 0.309, 0.6651], ["O", 0.9637, 0.4759, 0.9617], ["Ta", 0.695, 0.9603, 0.8272], ["O", 0.65, 0.9414, 0.6918], ["Sc", 0.5174, 0.1939, 0.9327], ["O", 0.7245, 0.6532, 0.7925], ["O", 0.8948, 0.3561, 0.6992], ["Ta", 0.2329, 0.0869, 0.8758], ["Sc", 0.1767, 0.0549, 0.9385], ["O", 0.355, 0.1848, 0.9601], ["Ta", 0.1641, 0.3534, 0.7875], ["O", 0.0816, 0.6667, 0.8566], ["Sc", 0.5903, 0.1721, 0.7807], ["O", 0.1473, 0.455, 0.915], ["O", 0.5427, 0.7857, 0.8322], ["Ta", 0.7235, 0.2155, 0.72], ["O", 0.6684, 0.3322, 0.9625], ["O", 0.3389, 0.654, 0.6404], ["O", 0.466, 0.8619, 0.9131], ["O", 0.1933, 0.885, 0.9595], ["Sc", 0.1649, 0.6475, 0.6669], ["O", 0.7384, 0.3613, 0.8574], ["O", 0.8474, 0.9383, 0.8452], ["O", 0.35, 0.1763, 0.641], ["Ta", 0.0143, 0.8282, 0.6609], ["Sc", 0.4121, 0.2875, 0.8115], ["O", 0.0017, 0.2356, 0.8066], ["Sc", 0.4443, 0.5772, 0.8368], ["O", 0.0089, 0.5028, 0.6405], ["O", 0.3117, 0.7048, 0.9608], ["O", 0.2064, 0.34, 0.6386], ["O", 0.3511, 0.4396, 0.8045], ["O", 0.9999, 0.3747, 0.8665], ["Sc", 0.5218, 0.8606, 0.7295], ["O", 0.9974, 0.887, 0.7956], ["O", 0.9926, 0.9764, 0.9607], ["Ta", 0.3359, 0.4786, 0.6653], ["O", 0.5076, 0.6508, 0.6819], ["Sc", 0.156, 0.5757, 0.8794], ["O", 0.643, 0.7989, 0.6389], ["O", 0.7562, 0.9018, 0.9098], ["O", 0.1926, 0.8675, 0.7461], ["O", 0.4936, 0.0103, 0.958], ["Ta", 0.1866, 0.6928, 0.7687], ["Sc", 0.0095, 0.0613, 0.8178], ["O", 0.7858, 0.6302, 0.9636], ["O", 0.0245, 0.6924, 0.6864], ["O", 0.1657, 0.5308, 0.789], ["Sc", 0.9051, 0.0193, 0.8838], ["O", 0.8928, 0.5574, 0.8073], ["Sc", 0.8302, 0.8185, 0.9379], ["O", 0.6564, 0.5036, 0.6838], ["Ta", 0.7818, 0.4887, 0.9346], ["O", 0.8345, 0.19, 0.6393], ["O", 0.6288, 0.3645, 0.7997], ["O", 0.5761, 0.0565, 0.7417], ["Ta", 0.7322, 0.4989, 0.834], ["O", 0.8386, 0.8064, 0.6849], ["O", 0.3526, 0.7344, 0.7508], ["O", 0.399, 0.1262, 0.7862], ["Sc", 0.1556, 0.3245, 0.8847], ["O", 0.822, 0.6737, 0.7434], ["O", 0.8539, 0.6623, 0.9137], ["Ta", 0.6771, 0.6566, 0.6656], ["O", 0.0341, 0.9892, 0.6376], ["O", 0.0991, 0.1492, 0.8589], ["Sc", 0.2003, 0.9905, 0.7776], ["O", 0.5094, 0.5031, 0.6391], ["O", 0.798, 0.9546, 0.7941], ["Sc", 0.7978, 0.522, 0.7695], ["O", 0.6646, 0.1593, 0.9094], ["O", 0.6874, 0.8382, 0.7427], ["O", 0.8297, 0.1703, 0.9591], ["O", 0.3698, 0.1908, 0.8499], ["O", 0.8805, 0.4125, 0.9127], ["O", 0.1469, 0.332, 0.7485], ["Sc", 0.0438, 0.3092, 0.7121], ["O", 0.9407, 0.2016, 0.9066], ["O", 0.5045, 0.9667, 0.6382], ["O", 0.6235, 0.2226, 0.6878]]}, "definitions": "The barrier for holes is the channel's valence edge less the insulator's, and that for electrons is the insulator's conduction edge less the channel's. By our own rule, the glass's valence edge passes over one filled level for every 20 anions, which in oxides usually puts it 0.2 to 0.7 eV under the highest, and with nitrogen can put it further. Its conduction edge passes over up to as many empty levels that are spread over fewer than ten atoms.", "run_times": ["r²SCAN and HSE06 on the channel's crystal (4 atoms): 11 s on 16 vCPUs (Intel Xeon).", "melt, quench and vibrations of the glass with PET-MAD, 6 runs (104 atoms): 848 to 2,731 s each on 4 vCPUs (AMD EPYC, Intel Xeon).", "r²SCAN relaxation of the glass in the DFT code, 6 runs (104 atoms): 116 to 658 s each on 16 vCPUs (AMD EPYC, Intel Xeon).", "levels of the glass in the DFT code, once with HSE06 and twice with dielectric-dependent PBE0, 6 runs (104 atoms): 251 to 586 s each on 16 vCPUs (AMD EPYC, Intel Xeon).", "melt and quench of the insulator on the channel with PET-MAD, 10 runs (287 atoms): 589 to 1,990 s each on 16 vCPUs (AMD EPYC, Intel Xeon).", "r²SCAN relaxation of the stack in the DFT code, 10 runs (377 atoms): 336 to 905 s each on 16 vCPUs (AMD EPYC, Intel Xeon)."]}